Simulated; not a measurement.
{"formula": "K3ReH6", "space_group": "Fm-3m", "property": "effective masses", "method": {"name": "r²SCAN without spin–orbit coupling or phonons, as the bare bands' conductivity masses, averaged over each edge's carriers at 300 K", "program": "The DFT code and BoltzTraP2 26.3.1", "known_error": "We have no test on magnets or on bands as narrow as its electrons' and holes', whose masses depend strongly on the functional, and whose real carriers often hop as small polarons."}, "notes": ["The distance to the next band is the least at one k-point, among the states within 0.1 eV of the edge.", "The masses are averaged over magnetic domains.", "The moments are held in their order, which a real crystal may have lost at 300 K. Another order, even of nearly the same energy, can halve or double a heavy mass.", "The remaining notes are on the crystal's structure and ground state.", "With spin–orbit coupling a gap in r²SCAN is usually too narrow, so it needn't be nearer the real one than the gap without.", "The magnetic orders were compared without spin–orbit coupling, which is strong on Re, and can change which is lowest.", "r²SCAN can choose the wrong magnetic order, or give one to a crystal that really has none."], "caution": "Some of these results are doubtful; see the notes after them.", "structure": {"cell": {"a": 8.545}, "sites": [["K", "4a", 0, 0, 0], ["K", "8c", 0.25, 0.25, 0.25], ["Re", "4b", 0.5, 0.5, 0.5], ["H", "24e", 0.2926, 0, 0]], "relaxed_in": "r²SCAN", "starting_structure": "a calculated one from the Materials Project"}, "values": {"electron_mass_mₑ": 4.7, "electron_density_of_states_mass_mₑ": 6.1, "effective_density_of_conduction_states_at_300_K_per_cm3": 3.8e+20, "distance_to_the_next_conduction_band_of_its_spin_eV": 0.0, "hole_mass_mₑ": 6.1, "hole_density_of_states_mass_mₑ": 7.0, "effective_density_of_valence_states_at_300_K_per_cm3": 4.7e+20, "distance_to_the_next_valence_band_of_its_spin_eV": 0.67}, "ground_state": {"method": "r²SCAN", "program": "dft", "energy_above_hull_meV_per_atom": 160, "magnetic_order": "antiferromagnetic"}, "notes_on_the_results": {"notes": ["Spin–orbit coupling, which is left out, takes much of r²SCAN's gap, so the real masses may be far from these, and even several times lighter.", "Two bands of one spin meet at the conduction bottom.", "The gap of these bands, 0.52 eV, is well under HSE06's, 1.52, but HSE06 can overstate the gaps of such compounds, so either may be the nearer.", "The real crystal may be a metal, without these band edges.", "The magnetic cell is twice as large as the crystal's primitive cell. That folds the bands, so the next band can be the same one, brought from another wavevector.", "The remaining notes are on the crystal's structure and ground state.", "In its magnetic order, a distortion strains the crystal by up to 0.5% and shifts atoms by up to 0.02 Å, which is averaged out in the structure that is given.", "Without a U, the gap in r²SCAN of a compound with moments on an open d shell can be several times too narrow."]}, "run_times": {"this_property": ["r²SCAN single point with band energies, 4 runs (20 atoms, 108 k-points, spin-polarised): from 13 s (bands at 30 k-points) to 33 s (bands at 320 k-points) on 16 vCPUs (AMD EPYC), summing to 94 s.", "BoltzTraP2, band interpolation and Boltzmann transport (20 atoms, 6 bands, 154 irreducible k-points): 2 s on 4 vCPUs (Intel Xeon).", "Together these used 25 vCPU-minutes."]}}